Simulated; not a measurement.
{"formula": "Sr3Pt3Al2", "space_group": "Pnma", "property": "electric field gradients and quadrupole couplings", "method": {"name": "r²SCAN", "program": "dft", "known_error": "These runs use's own PAW data, which differ from the ground state's."}, "notes": ["The gradients are for atoms at rest. Vzz is the tensor's principal value of largest size. A coupling is the size of eQVzz/h, for the isotope's tabulated quadrupole moment Q (Stone, IAEA, INDC(NDS)-0833, 2021). A site's number counts its element's sites in the structure's order.", "Spin–orbit coupling is left out, which can move the gradients at and beside Pt. In our tests it moved some heavy elements' by next to nothing, and Bi's in Bi₂Se₃ by over half."], "caution": "Some of these results are doubtful; see the notes after them.", "structure": {"cell": {"a": 8.081, "b": 15.017, "c": 6.418}, "sites": [["Sr", "4c", 0.16, 0.25, 0.1007], ["Sr", "8d", -0.0113, 0.6075, 0.353], ["Pt", "4c", 0.3082, 0.25, 0.5423], ["Pt", "8d", 0.1539, 0.0441, 0.1054], ["Al", "8d", 0.1443, 0.5919, 0.8742]], "relaxed_in": "r²SCAN", "starting_structure": "a guess, made by putting other elements into another crystal's structure, and relaxing or resizing it with learned potentials"}, "values": {"sites": {"Sr1": {"Vzz_1e21_V_per_m2": 6.16, "asymmetry": 0.88, "isotope": "87Sr", "quadrupole_coupling_size_MHz": 45.4, "highest_NQR_line_MHz": 7.07}, "Sr2": {"Vzz_1e21_V_per_m2": -4.32, "asymmetry": 0.77, "isotope": "87Sr", "quadrupole_coupling_size_MHz": 31.9, "highest_NQR_line_MHz": 5.05}, "Pt1": {"Vzz_1e21_V_per_m2": -25.4, "asymmetry": 0.86, "Vzz_axis": "along b"}, "Pt2": {"Vzz_1e21_V_per_m2": 22.0, "asymmetry": 0.92, "Vzz_axis": "at 81° to its shortest bond (to Al)"}, "Al": {"Vzz_1e21_V_per_m2": 1.96, "asymmetry": 0.99, "isotope": "27Al", "quadrupole_coupling_size_MHz": 6.94, "highest_NQR_line_MHz": 1.84}}}, "ground_state": {"method": "r²SCAN", "program": "dft", "energy_above_hull_meV_per_atom": 2, "magnetic_order": "none"}, "notes_on_the_results": {"notes": ["By Löwdin's projections in the DFT code, Pt1's d orbitals hold 9.17 electrons, and dxy + dx²−y² − (dxz + dyz)/2 − dz² is +0.08, with z along the axis of Vzz; Pt2's d orbitals hold 9.13 electrons, and dxy + dx²−y² − (dxz + dyz)/2 − dz² is −0.12, with z along the axis of Vzz. These counts move charge from anions to cations, so they compare only between sites with like neighbours, and to about 0.03 electron. A positive imbalance makes Vzz more positive, but uneven p orbitals, which aren't counted, often outweigh it.", "The gradient at Pt1 and Pt2 is what is left of large parts that cancel.", "At Sr1, Sr2 and Al, a coarser mesh of k-points may change the gradient by up to a quarter, or by 0.04 × 10²¹ V/m² where it is small.", "We haven't compared a gradient at Pt1 and Pt2 with measurement, so the known error doesn't cover it.", "Where the asymmetry is near 1, Vzz's sign and axis say little."]}, "run_times": {"this_property": ["r²SCAN single point with electric field gradients (32 atoms, 140 k-points): 3.6 min on 4 vCPUs (Intel Xeon).", "r²SCAN single point with electric field gradients on a coarser k-mesh as a check (32 atoms, 105 k-points): 92 s on 4 vCPUs (Intel Xeon).", "r²SCAN single point (32 atoms, 126 k-points): 98 s on 16 vCPUs (Intel Xeon).", "Together these used 47 vCPU-minutes."]}}